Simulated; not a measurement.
{"formula": "Sc6MnZn5", "space_group": "Immm", "property": "magnetocrystalline anisotropy and orbital moments", "method": {"name": "r²SCAN with spin–orbit coupling, in the projected form, by second variation, summed by tetrahedra", "program": "dft", "known_error": "On 20 ferromagnetic metals in our tests, given their measured structures and orders, it had the measured easy direction for 16 and the anisotropy constant within a factor of two for 10, but another order can reverse its sign. r²SCAN has no unique form for spins that can tilt. On 60 random magnets with small cells, in the DFT code but with smearing, older PAW data and coarser k-meshes, the spin–orbit part in its multicollinear form, which we trust less, differed from the projected form's by a median of 21%, and had the other sign for 6. In the projected form, second variation came within 10% of self-consistent runs for 56 of the 58 of those that had both."}, "notes": ["The anisotropy is for 0 K, and includes the dipolar energy. We haven't tested the orbital moments against measurements.", "An element's sites are numbered as they come in the structure.", "The remaining notes are on the crystal's structure and ground state.", "r²SCAN can give a metal moments that are too large, or that the real one lacks, and can choose the wrong order."], "structure": {"cell": {"a": 4.71, "b": 6.712, "c": 14.194}, "sites": [["Sc", "4g", 0, 0.2556, 0], ["Sc", "8l", 0, 0.2475, 0.331], ["Mn", "2b", 0, 0.5, 0.5], ["Zn", "2c", 0.5, 0.5, 0], ["Zn", "4i", 0, 0, 0.1595], ["Zn", "4j", 0.5, 0, 0.3342]], "relaxed_in": "r²SCAN", "starting_structure": "a calculated one from the Alexandria database"}, "values": {"anisotropy_constant_MJ_per_m3": 0.027, "anisotropy_energy_meV_per_magnetic_atom": 0.038, "easy_axis": "a", "hard_axis": "b", "direction_is_clear_of_the_k_point_error": true, "spin_magnetisation_T": 0.16, "orbital_moments_μB": {"spins along a": {"Mn": 0.015}, "spins along c": {"Mn": 0.013}}}, "ground_state": {"method": "r²SCAN", "program": "dft", "energy_above_hull_meV_per_atom": 28, "magnetic_order": "ferromagnetic"}, "notes_on_the_results": {"notes": ["Spin–orbit coupling is added to the collinear state by second variation. In r²SCAN the spin moments within atomic spheres are Sc1 −0.13, Sc2 −0.10, Mn 4.06, Zn1 −0.03, Zn2 −0.03 μB.", "The easiest direction is a. Spins along c cost 0.0381 meV per magnetic atom more, and along b, the hardest, 0.0470. The barrier between the first two is K = 0.0272 MJ/m³, to within about 0.0018 from the k-points and how they are summed.", "In meV per magnetic atom, the energy along c less that along a is made of +0.0209 from spin–orbit coupling in second variation with smearing, −0.0005 from removing the smearing and +0.0177 from the dipolar fields between the atoms (without a sample's shape). Half the change in each element's spin–orbit energy is Sc +0.0032, Mn +0.0167, Zn +0.0006. That splits what two elements cause together equally between them, and would add up to the first part if second order were exact.", "Orbital moments are means over a site's atoms, projected on orthogonalised (Löwdin) atomic orbitals, in second variation, and positive where parallel to the atom's spin.", "The anisotropy field 2|K|/M would be 0.44 T and the hardness 1.19, but no field, magnetic hardness or energy product is given as a value where μ₀M is under 0.2 T.", "The dipolar part is summed over the spin density of the run without spin–orbit coupling. It leaves out each atom's field on itself, taking an atom to be all the points that lie nearest to it. With touching spheres as the atoms, it would be +0.0180 meV per magnetic atom, in place of +0.0177.", "In its projected form, r²SCAN sees the spin density only along the direction that is being tested, so a tilt of the spins away from that direction has no exchange field.", "The finest k-mesh has 1,944 points. The directions' energies are summed on it by tetrahedra, which have no smearing but converge more slowly with the k-mesh. The density, the spin and orbital moments and the elements' shares have a Gaussian smearing of 0.1 eV. The PAW data and the cutoff, of 528 eV, are the defaults of the DFT code."]}, "run_times": {"this_property": ["r²SCAN single point (12 atoms, 243 k-points, spin-polarised): 42 s on 4 vCPUs (Intel Xeon).", "NumPy and SciPy, dipolar sum over the spin density: 8 s on 4 vCPUs (Intel Xeon).", "r²SCAN single point with force-theorem magnetic anisotropy, continued from the converged state (12 atoms, 243 k-points, 1,944-point k-mesh for the non-self-consistent bands, spin-polarised): 5.1 min on 4 vCPUs (Intel Xeon).", "Together these used 24 vCPU-minutes."]}}